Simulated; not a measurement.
{"formula": "Sr3GaN3", "space_group": "P6_3/m", "property": "point defect", "of": {"defect": "N vacancy"}, "method": {"name": "DD-RSH-CAM supercell at one k-point, with the atoms held where r²SCAN left them after a search in PBEsol, and corrected for its size", "program": "VASP 6.6.1, with our DFT code for the band gap and the permittivities, and pydefect 0.10.1 for the correction", "known_error": "Seven anion vacancies' levels were 0.2 eV from measured ones on average."}, "notes": ["Charges from +3 to +1 were calculated, in a supercell of 84 atoms whose images lie 10.8 Å apart. There, at one mean-value k-point, away from Γ, VASP relaxed five defect structures with PBEsol, and then, with r²SCAN, the best at each charge that the defect held. A relaxation stops, often at its first step in the second functional, once it is predicted to gain under 4 meV more in the first or 8 meV in the second, and that gain is counted. One that runs out of steps may have up to 50 meV left. The size correction (after Kumagai and Oba) uses a static permittivity of 13.7 to 14.3 by axis.", "A shallow level's depth isn't the hybrid's own, since the model takes its mass and permittivity from the study in r²SCAN."], "caution": "Some of these results are doubtful; see the notes after them.", "structure": {"cell": {"a": 7.57, "c": 5.408}, "sites": [["Sr", "6h", 0.358, 0.0719, 0.25], ["Ga", "2c", "1/3", "2/3", 0.25], ["N", "6h", 0.0956, 0.693, 0.25]], "relaxed_in": "r²SCAN", "starting_structure": "a measured one from the Crystallography Open Database"}, "values": {"host_band_gap_eV": 1.74, "stable_charges": [3, 2, 1, 0], "further_charges_may_be_stable": true, "transition_levels": [{"charges": "+3/+2", "above_valence_band_eV": 0.15, "below_conduction_band_eV": 1.59}, {"charges": "+2/+1", "above_valence_band_eV": 0.75, "below_conduction_band_eV": 0.98}, {"charges": "+1/0", "above_valence_band_eV": 1.72, "below_conduction_band_eV": 0.02, "kind": "shallow donor"}]}, "ground_state": {"method": "r²SCAN", "program": "our DFT code", "energy_above_hull_meV_per_atom": 0, "magnetic_order": "none"}, "notes_on_the_results": {"notes": ["VASP then ran DD-RSH-CAM on three of the defect's structures and on the perfect cell, with the atoms held. Those are the states that were stable in r²SCAN or might become so, and the hybrid hasn't tested any other charge. The valence-band top is the perfect cell's highest level, moved by r²SCAN's step from its k-point to the true top, and the gap of 1.7 eV is DD-RSH-CAM's by our DFT code. DD-RSH-CAM's share of exact exchange falls from 100% at short range to 16% at long range, which is the inverse of the crystal's electronic permittivity, and is half way between at 0.4 Å.", "As the Fermi level rises through the gap, the defect's charge goes from +3 to +2, then +1, then 0. (+3/+2) lies 0.15 eV above the valence-band top and 1.59 eV below the conduction-band bottom. (+2/+1) lies 0.75 eV above the valence-band top and 0.98 eV below the conduction-band bottom. (+1/0) is shallow: no supercell had that charge, and a hydrogen-like model with a calculated band mass of 0.24 free-electron masses binds it by roughly 0.017 eV. No negative state was found to be stable in the gap.", "Counting from the valence-band top, the study from r²SCAN's energies, in HSE06's gap of 1.4 eV, has (+2/+1) at 0.53 eV; (+1/0) shallow, about 0.017 eV from the conduction-band bottom by a hydrogen-like model. That puts (+2/+1) 0.89 eV below HSE06's conduction-band bottom.", "At a charge of +3, its nearest Ga (at first 1.91 Å away) moves about 0.35 Å outwards. At a charge of +2, with one unpaired electron and 70% of the atoms' spin on two N and one Ga, its nearest Ga (at first 1.91 Å away) moves about 0.15 Å outwards. At a charge of +1, its nearest Ga (at first 1.91 Å away) moves about 0.05 Å inwards.", "No run was made at a charge of 0, so a deeper state there isn't ruled out. No run was made at a negative charge, since the search stops where PBEsol shows no level of the defect's own for more electrons, so such a state isn't ruled out. That near the valence-band top, and at so high a charge, (+3/+2) may not lie in the gap at all, given the error of the correction for the cell's size. No search was made for a distortion that traps its electron on the host's atoms, and one so light is taken to stay free.", "The remaining notes are on the crystal's structure and ground state.", "At its size, the gap in r²SCAN is typically 20 to 40% too narrow, by our tests, and can be under half the real one."]}, "run_times": {"this_property": ["Our DFT code, r²SCAN DFPT permittivity and Born charges with their ground state (14 atoms, 96 k-points, further k-points of its own for the field's response): 57 s on 4 vCPUs (AMD EPYC 9R45).", "Our DFT code, RPA@r²SCAN dielectric matrix at one q-point with its ground state (14 atoms, 2 k-points, 1,120 empty bands, 150 eV screening cutoff): 26 s on 16 vCPUs (AMD EPYC).", "Our DFT code, DD-RSH-CAM single point (14 atoms, 80 k-points): 35 s on 16 vCPUs (AMD EPYC).", "Our DFT code, DD-RSH-CAM's screened stand-in single point with band energies (14 atoms, 80 k-points, bands at 1 k-point): 42 s on 16 vCPUs (AMD EPYC).", "Our DFT code, r²SCAN single point (14 atoms, 45 k-points): 5 s on 4 vCPUs (Intel Xeon 6975P-C).", "Our DFT code, HSE06 single point with band energies (14 atoms, 80 k-points, bands at 1 k-point): 49 s on 16 vCPUs (AMD EPYC).", "Our DFT code, r²SCAN single point with band energies (14 atoms, 96 k-points, bands at 4 k-points): 10 s on 4 vCPUs (AMD EPYC).", "Our DFT code, r²SCAN DFPT Γ-point phonons, permittivity and Born charges with their ground state (14 atoms, 96 k-points, further k-points of its own for the field's response): 2.0 min on 4 vCPUs (AMD EPYC 9R45).", "pydefect, finite-size charge corrections, 11 runs: 2 to 4 s each on 4 vCPUs (AMD EPYC), summing to 31 s.", "Its runs, timed or not, include those on the perfect crystal, and the semilocal search for the defect's structures."]}}